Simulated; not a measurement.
{"formula": "Ag6NiCl12", "space_group": "R-3", "property": "electric field gradients and quadrupole couplings", "method": {"name": "r²SCAN+U+rVV10 (U = 2.4 eV on Ni)", "program": "our DFT code", "known_error": "In our tests on 74 crystals, none a known magnet or with a U, 83 quadrupole couplings lay typically 10% from the measured ones, but small ones can be far off, and in four salts with nearly degenerate d orbitals Fe's Mössbauer splittings were mostly 1.6 to 3 times too large."}, "notes": ["The gradients are for atoms at rest. Vzz is the tensor's principal value of largest size. A coupling is the size of eQVzz/h, for the isotope's tabulated quadrupole moment Q (Stone, IAEA, INDC(NDS)-0833, 2021). A site's number counts its element's sites in the structure's order.", "The gradient at Ni is less sure than the known error says. In our repeats of gradients over 0.3 × 10²¹ V/m² that passed our other checks, our DFT code's and VASP's sizes differed by over a quarter at 17 of 48 sites of Ni and 12 of 44 of Ir, against 4% of all others.", "The gradients are those of the magnetic state, whose order, uneven filling of the orbitals or slight distortion can give a site a gradient or an asymmetry that the structure's symmetry forbids. Where it makes a site's atoms differ, the largest is given. An NQR line leaves out the hyperfine field of that order, which would split it.", "The remaining notes are on the crystal's structure and ground state.", "r²SCAN+U+rVV10 can choose the wrong magnetic order, or give one to a crystal that really has none."], "caution": "Some of these results are doubtful; see the notes after them.", "structure": {"cell": {"a": 11.068, "c": 11.949}, "sites": [["Ag", "18f", 0.0325, 0.2683, 0.664], ["Ni", "3a", 0, 0, 0], ["Cl", "18f", 0.0126, 0.1903, 0.3731], ["Cl", "18f", 0.0011, 0.1781, 0.8849]], "relaxed_in": "r²SCAN+U+rVV10 (U = 2.4 eV on Ni)", "starting_structure": "a calculated one from the Alexandria database"}, "values": {"sites": {"Ag": {"Vzz_1e21_V_per_m2": -5.09, "asymmetry": 0.29}, "Ni": {"Vzz_1e21_V_per_m2": 0.2, "asymmetry": 0.0, "isotope": "61Ni", "quadrupole_coupling_size_MHz": 0.792, "highest_NQR_line_MHz": 0.396}, "Cl1": {"Vzz_1e21_V_per_m2": -16.3, "asymmetry": 0.57, "Vzz_axis": "at 79° to its shortest bond (to Ag)", "isotope": "35Cl", "quadrupole_coupling_size_MHz": 32.1, "highest_NQR_line_MHz": 16.9}, "Cl2": {"Vzz_1e21_V_per_m2": -12.0, "asymmetry": 0.27, "Vzz_axis": "at 88° to its shortest bond (to Ni)", "isotope": "35Cl", "quadrupole_coupling_size_MHz": 23.7, "highest_NQR_line_MHz": 12.0}}}, "ground_state": {"method": "r²SCAN+U+rVV10", "program": "our DFT code", "energy_above_hull_meV_per_atom": 44, "magnetic_order": "ferromagnetic", "kind_of_order_is_decided_in_this_method": false}, "notes_on_the_results": {"notes": ["By Löwdin's projections, Cl1's p orbital along the axis of Vzz holds 1.97 electrons, and the two across it 1.74 each on average; Cl2's p orbital along the axis of Vzz holds 1.96 electrons, and the two across it 1.80 each on average. These counts move charge from anions to cations, so they compare only between sites with like neighbours, and to about 0.03 electron. In our tests such counts followed large changes of a gradient, but not always those of about 10%.", "At Ag and Ni, a coarser mesh of k-points may change the gradient by up to a quarter, or by 0.04 × 10²¹ V/m² where it is small.", "The remaining notes are on the crystal's structure and ground state.", "The crystal's relaxation moved far from the starting structure.", "The crystal's strongest bonds, judged by their lengths, formed layers before its relaxation, and now form a three-dimensional network.", "The magnetic order is undecided, since the lowest states are too close to rank with confidence.", "The electrons with a U may settle in several states, and this is the lowest that a search found in this cell.", "The crystal comes out as a metal with its U, which suits insulators: a U favours moments, and an order of charges or orbitals that would open a gap can be missed."]}, "run_times": {"this_property": ["Our DFT code, r²SCAN+U+rVV10 single point with electric field gradients, 2 runs (19 atoms, spin-polarised): 2.1 min (250 k-points) and 2.9 min (540 k-points) on 16 vCPUs (Intel Xeon).", "Our DFT code, r²SCAN+U+rVV10 single point (19 atoms, 250 k-points, spin-polarised): 2.1 min on 16 vCPUs (Intel Xeon).", "Together these used 1.9 vCPU-hours."]}}